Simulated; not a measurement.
{"formula": "FeBO3", "space_group": "P6_3/mmc", "property": "effective masses", "method": {"name": "r²SCAN+U without spin–orbit coupling or phonons, as the bare bands' conductivity masses, averaged over each edge's carriers at 300 K", "program": "The DFT code and BoltzTraP2 26.3.1"}, "notes": ["A carrier's mass is the harmonic mean over directions.", "The distance to the next band is the least at one k-point, among the states within 0.1 eV of the edge.", "The masses are averaged over magnetic domains.", "The moments are held in their order, which a real crystal may have lost at 300 K. Another order, even of nearly the same energy, can halve or double a heavy mass.", "These masses can depend strongly on the U, and with the same U two codes differed by a quarter in one of our tests. Real carriers in such a crystal may hop as small polarons, which are left out.", "The remaining notes are on the crystal's structure and ground state.", "In our tests on oxides, the gap in r²SCAN with a U missed measured ones by 0.5 eV on average, and was about as often too wide as too narrow.", "r²SCAN+U can choose the wrong magnetic order, or give one to a crystal that really has none."], "caution": "Some of these results are doubtful; see the notes after them.", "structure": {"cell": {"a": 4.96, "c": 5.406}, "sites": [["Fe", "2a", 0, 0, 0], ["B", "2c", "1/3", "2/3", 0.25], ["O", "6h", 0.1737, 0.3474, 0.25]], "relaxed_in": "r²SCAN+U (U = 2.5 eV on Fe)", "starting_structure": "a calculated one from the Alexandria database"}, "values": {"electron_mass_mₑ": 11, "electron_masses_by_direction_mₑ": {"in the ab plane": 8.0, "along c": 36}, "electron_density_of_states_mass_mₑ": 17, "effective_density_of_conduction_states_at_300_K_per_cm3": 1.7e+21, "distance_to_the_next_conduction_band_of_its_spin_eV": 0.0, "hole_mass_mₑ": 1.6, "hole_masses_by_direction_mₑ": {"in the ab plane": 1.1, "along c": 7.2}, "hole_density_of_states_mass_mₑ": 2.0, "effective_density_of_valence_states_at_300_K_per_cm3": 7.1e+19, "distance_to_the_next_valence_band_of_its_spin_eV": 0.12}, "ground_state": {"method": "r²SCAN+U", "program": "dft", "energy_above_hull_meV_per_atom": 148, "magnetic_order": "antiferromagnetic"}, "notes_on_the_results": {"notes": ["Two bands of one spin meet at the conduction bottom, to within 5 meV.", "The magnetic cell is twice as large as the crystal's primitive cell. That folds the bands, so the next band can be the same one, brought from another wavevector.", "The remaining notes are on the crystal's structure and ground state.", "The crystal lies 148 meV per atom above another structure of this formula, a measured one (COD 1511131) in space group R-3c.", "A non-collinear magnetic order, of which none was calculated, is likely to be lower."], "on_the_method": {"known_error": "We have no test on magnets or on bands as narrow as its electrons', whose masses depend strongly on the functional and the U, and whose real carriers often hop as small polarons."}}, "run_times": {"this_property": ["r²SCAN+U single point with band energies, 5 runs (20 atoms, 180 k-points, spin-polarised): from 15 s (bands at 52 k-points) to 32 s (bands at 320 k-points) on 16 vCPUs, summing to 2.1 min.", "BoltzTraP2, band interpolation and Boltzmann transport (20 atoms, 16 bands, 496 irreducible k-points): 9 s on 4 vCPUs (AMD EPYC).", "Together these used 34 vCPU-minutes."]}}